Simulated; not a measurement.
{"step": "Mo(NH)F4* → MoNF4* + H*", "face": "β-Mo₂N(001)", "about": "Part of a network of reactions for the thermal atomic layer deposition of Mo2N on itself. The slab was cut from the crystal at rev-vdW-DF2's lattice (a = 4.244, c = 7.987 Å), and is 10.3 Å thick, with its lowest 67% of atoms held and Mo and N outermost. In rev-vdW-DF2 it had the lowest surface energy of 12 endings with the film's own formula, of 8 low-index faces that aren't polar, each in its smallest cell. In rev-vdW-DF2's tests of this slab with Cl, CO and an adatom, a finer k-mesh than the energies' moved an energy of adsorption by up to 0.03 eV (1.3%), a wider cell (where the site was the same) by 0.01 eV (0.4%), and more held layers by 0.01 eV (0.6%), where the percentages are of those energies' mean size. In rev-vdW-DF2 3.5% of the bulk crystal's phonon modes are imaginary, down to 125i cm⁻¹, so it may distort, though this slab didn't. By that functional's static energies this ending would take up more N wherever the film is stable, so a lone fragment here binds to a face that would probably be partly covered. Vibrations are taken on a rigid slab, so by the reduced mass the stretch of a bond to one of its N, other than H's, can be a quarter or more too low. The film is taken to be this form of the crystal, though it may grow in another, or be amorphous.", "method": "Plane-wave PAW DFT in our DFT code. rev-vdW-DF2 made the structures and vibrations, from starts that learned potentials proposed, and r²SCAN+rVV10, optB88-vdW and RPBE are single points on those structures. optB88-vdW is close kin to rev-vdW-DF2, so their agreement shows little, and RPBE has no dispersion, so it binds large fragments too weakly. A star marks what is adsorbed. Each fragment is alone in its cell on a clean face, where a film that grows is crowded and rough. Energies are electronic, with no zero-point energy unless they say so. The slab is Mo72N36, with its lowest 72 atoms held, in a cell of 1.08 nm² by 27.5 Å, with a dipole correction. Its k-mesh is 2×2 shifted for structures and 3×3 shifted for energies, which are extrapolated from a Gaussian smearing of 0.2 eV. Each energy had a search for lower electronic states. rev-vdW-DF2's also tested for a magnet, and the other methods have spin only where it found one. Wavenumbers are with the slab held still, so by the reduced mass the stretch of a bond to one of its atoms is too low, by up to about half where that atom is much the lighter. Reactants and products are each at their lowest found, and apart, from runs that aren't among those timed here. Atoms count as bonded within 1.22 times the sum of their covalent radii plus 0.1 Å, and hollows of different stacking aren't told apart.", "search": "The learned potential PET-MAD began 18 scans and 40 guesses with the bonds half made, and refined the lowest, which it also tried at 24 other places. Another learned potential climbed from 32 copies of the lowest tops. DFT tried 1 of the lowest paths, and a lower one may exist. Moves between sites and conformers are taken to be faster than the step. One calculator jumped between all these structures, which is the likely cause of any warning on its trajectory's energy.", "known_errors": ["Against 15 barriers of small molecules on Ru, Rh, Ir and NiAl, derived from measurements (three are those of functionals that match molecular beams, one of them RPBE), the mean absolute error was 0.41 eV (46% of the mean size) in rev-vdW-DF2, 0.50 (55%) in r²SCAN+rVV10, 0.35 (39%) in optB88-vdW and 0.16 (18%) in RPBE. On average rev-vdW-DF2 put the 7 from the gas 0.56 eV (77%) too low, the 5 splittings on the surface 0.29 eV (31%) too low and the 3 recombinations 0.28 eV (22%) too high. In rev-vdW-DF2, 29 differences between them of over 0.2 eV (0.87 on average) were 58% off, and 86% had the right sign. So rev-vdW-DF2 missed our pass mark (0.2 eV and 25%, with differences under 50% off and 85% right in sign). RPBE met it. Trends between faces are barely tested. No measured case had a halogen, a precursor or a large ligand, or was on Mo or a silicide.", "In all 26 whole reactions that were checked against tabulated enthalpies (of metal halides, carbonyls and RuO₄), all four methods put the way from the gaseous precursor to the film too far uphill, by a mean 1.6 to 1.9 eV a molecule (47% to 57% of the mean size). Their spread doesn't show this error, and how it's shared among the steps is unknown.", "A random 162 steps were searched again on PET-MAD alone, about three times as hard and from another seed. In rev-vdW-DF2 its top was over 0.1 eV lower (about 14% of a typical barrier) in 24, and that much higher in 11. Only 10 of the lower ones were converged saddles that lead to the products, and those were at most 0.5 eV lower.", "As a test of the program alone, VASP made r²SCAN+rVV10 single points on the same structures for 1099 steps of smaller fragments without spin. Its barriers differed from our DFT code's by a mean 0.004 eV (0.6% of their mean size), and by at most 0.03."], "outcome": "The top is a saddle that was converged on DFT's forces, with a negative curvature along its mode. DFT relaxations from its two sides gave the structures before and after it. Those could stop at 0.05 eV/Å, so either may be a shelf and no true minimum.", "top_above_the_reactants_eV": {"rev-vdW-DF2": 1.35, "r²SCAN+rVV10": 1.41, "optB88-vdW": 1.38, "RPBE": 1.33, "range": "0.08 eV, 6% of their mean size (0.06 eV without RPBE)"}, "reaction_energy_eV": {"rev-vdW-DF2": 0.2, "r²SCAN+rVV10": 0.2, "optB88-vdW": 0.22, "RPBE": 0.18, "range": "0.04 eV, 20% of their mean size (0.02 eV without RPBE)", "signs": "agree"}, "rates": {"about": "By transition-state theory, at kT/h over the highest in free energy of the top and the two sides, with no tunnelling, diffusion or count of equivalent paths. Where two fragments meet, a constant is per site, and is to be multiplied by both coverages. The adsorbate's atoms vibrate harmonically on a rigid slab, with imaginary modes and those under 50 cm⁻¹ raised to that, which understates the entropy of what is loosely bound.", "°C": [200, 300, 400], "forward": {"rev-vdW-DF2_zero_point_change_to_the_top_eV": -0.18, "rev-vdW-DF2_prefactor_over_the_top_at_300_°C_per_s": "1.7e+13", "log10_rate_constant_per_s": {"rev-vdW-DF2": [0.7, 3.0, 4.6], "r²SCAN+rVV10": [0.1, 2.5, 4.1], "optB88-vdW": [0.5, 2.8, 4.4], "RPBE": [0.9, 3.1, 4.7], "range": [0.8, 0.6, 0.6], "range_without_RPBE": [0.6, 0.5, 0.5]}}, "backward": {"rev-vdW-DF2_zero_point_change_to_the_top_eV": -0.01, "rev-vdW-DF2_prefactor_over_the_top_at_300_°C_per_s": "7.8e+12", "log10_rate_constant_per_s": {"rev-vdW-DF2": [0.7, 2.8, 4.4], "r²SCAN+rVV10": [0.1, 2.4, 4.0], "optB88-vdW": [0.6, 2.8, 4.3], "RPBE": [0.7, 2.8, 4.4], "range": [0.6, 0.4, 0.4], "range_without_RPBE": [0.6, 0.4, 0.4]}}}, "in_rev-vdW-DF2": {"apart": {"Mo(NH)F4*": "Mo to 4 Mo; F to 1 Mo (×3); N to 1 Mo", "MoNF4*": "Mo to 4 Mo; F to 1 Mo (×3); N to 1 Mo", "H*": "H to 4 Mo"}, "along_the_path": {"before": {"eV_against_the_top_on_the_structures_mesh": -1.34, "parting_N6–H7_Å": 1.03, "bonded": "Mo to 4 Mo; F to 1 Mo (×3); N to 1 Mo"}, "top": {"eV_against_the_top_on_the_structures_mesh": 0.0, "parting_N6–H7_Å": 1.43, "bonded": "Mo to 4 Mo; F to 1 Mo (×3); N to 1 Mo; H to 1 Mo"}, "after": {"eV_against_the_top_on_the_structures_mesh": -1.1, "parting_N6–H7_Å": 2.97, "bonded": "Mo to 4 Mo; F to 1 Mo (×3); N to 1 Mo; H to 5 Mo"}}, "at_the_top": {"bonds_to_the_slab_Å": {"Mo1–Mo(s)": [2.85, 2.85, 2.88, 3.1], "F2–Mo(s)": [2.01], "F4–Mo(s)": [2.08], "F5–Mo(s)": [2.08], "N6–Mo(s)": [2.1], "H7–Mo(s)": [1.89]}, "own_bonds_Å": {"Mo1–F2": 2.31, "Mo1–F3": 1.9, "Mo1–F4": 2.06, "Mo1–F5": 2.06, "Mo1–N6": 1.76}, "bader_charge_e": -1.65, "bader_charges_e": {"Mo1": 1.9, "F2": -0.69, "F3": -0.59, "F4": -0.67, "F5": -0.67, "N6": -0.94, "H7": 0.01}, "work_function_eV": {"clean": 4.15, "with_it": 5.53}, "d_band_centre_of_the_bonded_atoms_when_clean_eV": -0.3, "largest_move_of_a_slab_atom_Å": 0.19, "wavenumbers_cm-1": "1365i 84 95 151 166 170 176 204 214 237 302 357 362 414 450 463 467 603 610 805 1278", "structure_Å": "Mo1 0.00 0.00 1.81; F2 -1.66 -1.60 1.75; F3 -0.31 -0.31 3.66; F4 -1.60 1.30 1.88; F5 1.27 -1.62 1.88; N6 1.27 1.23 1.79; H7 2.43 1.77 1.16; Mo(s) 1.33 1.36 -0.31; Mo(s) -1.66 -1.60 -0.26; Mo(s) -1.60 1.31 -0.20; Mo(s) 1.23 -1.60 -0.20"}}, "run_times": ["a search for a fragment's poses with the learned potential PET-MAD (115 atoms): 954 s on 16 vCPUs (AMD EPYC).", "a search for a step's saddles with the learned potential PET-MAD (115 atoms): 565 s on 16 vCPUs (AMD EPYC).", "rev-vdW-DF2 search for a saddle and its ends in our DFT code, with the learned potential PET-MAD choosing the steps (115 atoms): 1,413 s on 16 vCPUs (Intel Xeon).", "rev-vdW-DF2 relaxation of a slab in our DFT code (108 atoms): 56 s on 16 vCPUs (AMD EPYC).", "rev-vdW-DF2 single point on a slab in our DFT code, with a search for lower electronic states, 3 runs (108 to 115 atoms): 31 to 1,487 s each on 16 vCPUs (AMD EPYC, Intel Xeon).", "r²SCAN+rVV10 single point on a slab in our DFT code, with a search for lower electronic states, 2 runs (108 to 115 atoms): 227 to 521 s each on 16 vCPUs (AMD EPYC, Intel Xeon).", "optB88-vdW single point on a slab in our DFT code, with a search for lower electronic states, 2 runs (108 to 115 atoms): 89 to 95 s each on 16 vCPUs (AMD EPYC, Intel Xeon).", "RPBE single point on a slab in our DFT code, with a search for lower electronic states, 2 runs (108 to 115 atoms): 122 to 217 s each on 16 vCPUs (Intel Xeon).", "searches for saddles and their ends with a learned potential, and not DFT (115 atoms): 20 s on one shared H100.", "rev-vdW-DF2 force constants of an adsorbate by finite differences in our DFT code, 2 runs (115 atoms): 559 to 623 s each on 16 vCPUs (AMD EPYC, Intel Xeon)."]}